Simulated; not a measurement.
{"formula": "HgSnTeO6", "space_group": "P-31c", "property": "refractive index and optical absorption", "method": {"name": "r²SCAN by independent particles, moved to HSE06's gap, without excitons, local fields, phonons or spin–orbit coupling", "program": "dft", "known_error": "In our tests on 54 crystals with direct gaps over 1.2 eV, it missed the refractive index measured below the gap by 3% on average, while Abbe numbers were about a quarter too high, and absorption near the edge was often only half the measured."}, "notes": ["If p, d or f levels of Hg and Te form a band edge, spin–orbit coupling mixes them, which can brighten a weak or forbidden transition, though not one that parity forbids, and can shrink the spread between polarisations.", "The onsets share the error of HSE06's gap. In our tests on 31 oxides and halides of Zn, Cd, Ga, In, Ge, Sn or Sb, HSE06's gap was nearly always narrower than the measured one, by 0.55 eV on average.", "The remaining notes are on the crystal's structure and ground state.", "The gap of an oxide of Zn, Cd, In or tetravalent Sn in r²SCAN is often half the real one."], "caution": "Some of these results are doubtful; see the notes after them.", "values": {"refractive_index_at_long_wavelengths": 2.03, "electronic_permittivity": 4.12, "refractive_index_at_589_nm": 2.1, "refractive_index_at_589_nm_by_polarisation": {"across c": 2.11, "along c": 2.09}, "birefringence_at_long_wavelengths": 0.029, "birefringence_at_589_nm": 0.014, "abbe_number": null, "onset_of_direct_absorption_at_1_per_μm_eV": 2.9, "onset_above_band_gap_eV": 0.85, "onset_of_direct_absorption_at_10_per_μm_eV": 4.0, "direct_absorption_at_589_nm_per_μm": 0, "efficiency_of_an_ideal_solar_cell_0.5_μm_thick_by_direct_absorption_percent": 4.3}, "structure": {"cell": {"a": 5.325, "c": 9.772}, "sites": [["Hg", "2b", 0, 0, 0], ["Sn", "2c", "1/3", "2/3", 0.25], ["Te", "2d", "2/3", "1/3", 0.25], ["O", "12i", 0.0184, 0.3792, 0.6395]], "relaxed_in": "r²SCAN", "starting_structure": "a calculated one from the Alexandria database"}, "ground_state": {"method": "r²SCAN", "program": "dft", "energy_above_hull_meV_per_atom": 11, "magnetic_order": "none"}, "notes_on_the_results": {"notes": ["Every transition is moved up by 0.99 eV, which makes the least direct gap 2.11 eV, as in HSE06. The band gap in HSE06 is 2.06 eV, and without phonons nothing is absorbed between the two.", "The transition across r²SCAN's least direct gap, at Γ, is forbidden or nearly so: its Kane energy 2|p|²/m is under 0.01 eV. The first transition at that point whose mean Kane energy is 1 eV or more lies 0.77 eV higher.", "Direct absorption that is under 1 per μm, but can still matter in a thick piece, begins at the least direct gap of 2.11 eV.", "Some polarisation reaches 1 per μm at 2.83 eV, and at 3.11 eV all of them do, a spread of 0.28 eV. By axis, it is first reached at 3.11 eV across c and 2.83 eV along c.", "Up to 9 eV, the mean ε₂, smoothed by 0.1 eV, has peaks of 2.9 at 5.7 eV and 2.7 at 6.5 eV.", "The mean index rises by 0.0676 from 656 to 486 nm, for an Abbe number of 16.3, which doesn't count, since the crystal absorbs at or near those wavelengths.", "Sunlight (AM1.5G) offers 13.3 mA/cm² above the band gap of 2.06 eV, of which a film 500 nm thick on a mirror, with no reflection at its front, absorbs 2.7 by direct transitions. With only the radiative loss of a perfect absorber with that gap, a film's efficiency would be 4.3%.", "Spin–orbit coupling, which is left out, narrows the least direct gap by 0.06 eV, and may move the onsets by as much. The absorption at 589 nm could then be much stronger."]}, "run_times": {"this_property": ["HSE06 single point with band energies (18 atoms, 75 k-points, bands at 5 k-points): 45 s on 16 vCPUs (AMD EPYC).", "r²SCAN single point with independent-particle optics (18 atoms, 75 k-points, 139 bands, k·p interpolation between the k-points): 46 s on 4 vCPUs (AMD EPYC).", "r²SCAN single point with independent-particle optics (18 atoms, 75 k-points, 1 k-point for the optics, 24 empty bands): 12 s on 4 vCPUs (AMD EPYC).", "Together these used 16 vCPU-minutes."]}}